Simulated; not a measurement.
{"formula": "C11H12Cl3N2O2PS", "space_group": "P-1", "property": "electric field gradients and quadrupole couplings", "method": {"name": "r²SCAN+rVV10", "program": "dft", "known_error": "In our tests on 74 crystals, 83 quadrupole couplings of various elements lay typically 10% from the measured ones, and within 25% four times in five, though small ones can be far off."}, "notes": ["The gradients are for atoms at rest. Vzz is the tensor's principal value of largest size. A coupling is the size of eQVzz/h, for the isotope's tabulated quadrupole moment Q (Stone, IAEA, INDC(NDS)-0833, 2021). A site's number counts its element's sites in the structure's order.", "Our tests had no ²H, and no ¹⁴N in a molecule. Where water or a CH₃, NH₃ or NH₄ group turns, a measured coupling is an average, and can be far smaller.", "The remaining notes are on the crystal's structure and ground state.", "In a crystal of molecules, the gap in r²SCAN+rVV10 was typically 35 to 45% narrower than by G₀W₀ in our tests."], "caution": "Some of these results are doubtful; see the notes after them.", "structure": {"cell": {"a": 7.503, "b": 7.799, "c": 13.809, "alpha": 101.6, "beta": 100.45, "gamma": 104.68}, "sites": [["C", "2i", 0.0217, 0.2501, 0.0403], ["C", "2i", 0.0492, 0.8519, 0.8095], ["C", "2i", 0.0716, 0.3573, 0.6812], ["C", "2i", 0.1361, 0.1829, 0.1908], ["C", "2i", 0.2847, 0.1623, 0.2687], ["C", "2i", 0.3094, 0.2485, 0.3714], ["C", "2i", 0.3675, 0.3139, 0.0922], ["C", "2i", 0.3966, 0.0505, 0.2419], ["C", "2i", 0.4393, 0.8821, 0.5815], ["C", "2i", 0.4473, 0.2266, 0.4458], ["C", "2i", 0.4668, 0.9715, 0.6834], ["H", "2i", 0.1016, 0.6817, 0.081], ["H", "2i", 0.1168, 0.9016, 0.7538], ["H", "2i", 0.1453, 0.3401, 0.932], ["H", "2i", 0.16, 0.3742, 0.7566], ["H", "2i", 0.2213, 0.3337, 0.3924], ["H", "2i", 0.3314, 0.8985, 0.5233], ["H", "2i", 0.37, 0.2734, 0.0122], ["H", "2i", 0.3727, 0.9745, 0.1634], ["H", "2i", 0.383, 0.0611, 0.7046], ["H", "2i", 0.4682, 0.5897, 0.2446], ["H", "2i", 0.462, 0.2564, 0.1359], ["H", "2i", 0.4665, 0.2951, 0.5252], ["P", "2i", 0.4613, 0.5657, 0.1388], ["O", "2i", 0.3246, 0.6549, 0.0931], ["O", "2i", 0.3379, 0.3806, 0.8724], ["N", "2i", 0.0213, 0.2958, 0.9537], ["N", "2i", 0.1757, 0.2409, 0.1048], ["S", "2i", 0.18, 0.811, 0.9145], ["Cl", "2i", 0.0596, 0.1409, 0.6044], ["Cl", "2i", 0.1574, 0.6371, 0.3064], ["Cl", "2i", 0.1819, 0.5361, 0.6308]], "relaxed_in": "r²SCAN+rVV10", "starting_structure": "a measured one from the Crystallography Open Database"}, "values": {"sites": {"C1": {"Vzz_1e21_V_per_m2": -1.36, "asymmetry": 0.77}, "C2": {"Vzz_1e21_V_per_m2": -1.94, "asymmetry": 1.0}, "C3": {"Vzz_1e21_V_per_m2": -4.81, "asymmetry": 0.03}, "C4": {"Vzz_1e21_V_per_m2": -2.51, "asymmetry": 0.55}, "C5": {"Vzz_1e21_V_per_m2": -1.93, "asymmetry": 0.98}, "C6": {"Vzz_1e21_V_per_m2": 3.0, "asymmetry": 0.19}, "C7": {"Vzz_1e21_V_per_m2": 4.04, "asymmetry": 0.06}, "C8": {"Vzz_1e21_V_per_m2": 2.94, "asymmetry": 0.15}, "C9": {"Vzz_1e21_V_per_m2": 3.22, "asymmetry": 0.05}, "C10": {"Vzz_1e21_V_per_m2": 3.04, "asymmetry": 0.11}, "C11": {"Vzz_1e21_V_per_m2": 2.96, "asymmetry": 0.14}, "H1": {"Vzz_1e21_V_per_m2": 2.68, "asymmetry": 0.2, "isotope": "2H", "quadrupole_coupling_size_MHz": 0.185, "highest_NQR_line_MHz": 0.148}, "H2": {"Vzz_1e21_V_per_m2": 2.99, "asymmetry": 0.1, "isotope": "2H", "quadrupole_coupling_size_MHz": 0.207, "highest_NQR_line_MHz": 0.16}, "H3": {"Vzz_1e21_V_per_m2": 2.82, "asymmetry": 0.22, "isotope": "2H", "quadrupole_coupling_size_MHz": 0.195, "highest_NQR_line_MHz": 0.157}, "H4": {"Vzz_1e21_V_per_m2": 2.2, "asymmetry": 0.02, "isotope": "2H", "quadrupole_coupling_size_MHz": 0.152, "highest_NQR_line_MHz": 0.115}, "H5": {"Vzz_1e21_V_per_m2": 2.84, "asymmetry": 0.06, "isotope": "2H", "quadrupole_coupling_size_MHz": 0.197, "highest_NQR_line_MHz": 0.15}, "H6": {"Vzz_1e21_V_per_m2": 2.85, "asymmetry": 0.05, "isotope": "2H", "quadrupole_coupling_size_MHz": 0.197, "highest_NQR_line_MHz": 0.151}, "H7": {"Vzz_1e21_V_per_m2": 2.59, "asymmetry": 0.1, "isotope": "2H", "quadrupole_coupling_size_MHz": 0.179, "highest_NQR_line_MHz": 0.139}, "H8": {"Vzz_1e21_V_per_m2": 2.81, "asymmetry": 0.06, "isotope": "2H", "quadrupole_coupling_size_MHz": 0.194, "highest_NQR_line_MHz": 0.149}, "H9": {"Vzz_1e21_V_per_m2": 2.87, "asymmetry": 0.05, "isotope": "2H", "quadrupole_coupling_size_MHz": 0.198, "highest_NQR_line_MHz": 0.151}, "H10": {"Vzz_1e21_V_per_m2": 1.56, "asymmetry": 0.02, "isotope": "2H", "quadrupole_coupling_size_MHz": 0.107, "highest_NQR_line_MHz": 0.081}, "H11": {"Vzz_1e21_V_per_m2": 2.76, "asymmetry": 0.09, "isotope": "2H", "quadrupole_coupling_size_MHz": 0.191, "highest_NQR_line_MHz": 0.147}, "H12": {"Vzz_1e21_V_per_m2": 2.87, "asymmetry": 0.06, "isotope": "2H", "quadrupole_coupling_size_MHz": 0.199, "highest_NQR_line_MHz": 0.152}, "P": {"Vzz_1e21_V_per_m2": -2.38, "asymmetry": 0.63}, "O1": {"Vzz_1e21_V_per_m2": 7.67, "asymmetry": 0.27, "isotope": "17O", "quadrupole_coupling_size_MHz": 4.75, "highest_NQR_line_MHz": 1.4}, "O2": {"Vzz_1e21_V_per_m2": 7.68, "asymmetry": 0.1, "isotope": "17O", "quadrupole_coupling_size_MHz": 4.75, "highest_NQR_line_MHz": 1.42}, "N1": {"Vzz_1e21_V_per_m2": -6.11, "asymmetry": 0.74, "isotope": "14N", "quadrupole_coupling_size_MHz": 3.02, "highest_NQR_line_MHz": 2.82}, "N2": {"Vzz_1e21_V_per_m2": -7.26, "asymmetry": 0.11, "isotope": "14N", "quadrupole_coupling_size_MHz": 3.59, "highest_NQR_line_MHz": 2.79}, "S": {"Vzz_1e21_V_per_m2": 18.7, "asymmetry": 0.8, "isotope": "33S", "quadrupole_coupling_size_MHz": 31.4, "highest_NQR_line_MHz": 17.3}, "Cl1": {"Vzz_1e21_V_per_m2": 36.9, "asymmetry": 0.02, "Vzz_axis": "towards a neighbouring C", "isotope": "35Cl", "quadrupole_coupling_size_MHz": 72.9, "highest_NQR_line_MHz": 36.5}, "Cl2": {"Vzz_1e21_V_per_m2": 37.6, "asymmetry": 0.02, "Vzz_axis": "towards a neighbouring C", "isotope": "35Cl", "quadrupole_coupling_size_MHz": 74.3, "highest_NQR_line_MHz": 37.1}, "Cl3": {"Vzz_1e21_V_per_m2": 37.7, "asymmetry": 0.02, "Vzz_axis": "towards a neighbouring C", "isotope": "35Cl", "quadrupole_coupling_size_MHz": 74.5, "highest_NQR_line_MHz": 37.2}}}, "ground_state": {"method": "r²SCAN+rVV10", "program": "dft", "energy_above_hull_meV_per_atom": 287, "magnetic_order": "none"}, "notes_on_the_results": {"notes": ["By Löwdin's projections, Cl1's p orbital along the axis of Vzz holds 1.25 electrons, and the two across it 1.94 each on average; Cl2's p orbital along the axis of Vzz holds 1.24 electrons, and the two across it 1.94 each on average; Cl3's p orbital along the axis of Vzz holds 1.24 electrons, and the two across it 1.94 each on average. These counts move charge from anions to cations, so they compare only between sites with like neighbours, and to about 0.03 electron. In our tests such counts followed large changes of a gradient, but not always those of about 10%.", "Where the asymmetry is near 1, Vzz's sign and axis say little.", "The remaining notes are on the crystal's structure and ground state.", "Its volume ends 5% smaller than in the measured structure from which it began. The calculation leaves out thermal and zero-point expansion."]}, "run_times": {"this_property": ["r²SCAN+rVV10 single point with electric field gradients (64 atoms, 64 k-points): 37 s on 16 vCPUs (AMD EPYC).", "r²SCAN+rVV10 single point (64 atoms, 64 k-points): 61 s on 16 vCPUs (AMD EPYC).", "Together these used 26 vCPU-minutes."]}}